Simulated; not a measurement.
{"formula": "FeIr4Al5", "space_group": "P4/mmm", "property": "orbital make-up of the electronic states", "method": {"name": "r²SCAN, with Löwdin's projections of the states", "program": "our DFT code", "known_error": "In our tests on 61 crystals, our DFT code and VASP agreed within 0.05 eV on a centre and 1 point on a share nine times in ten, but another choice of orbitals often changes a share by 10 to 60% of itself, and typically moves a centre by 0.1 eV, or by 0.3 for an early metal's d and 0.7 for a metal's p."}, "notes": ["Our DFT code projects the states on free atoms' orbitals, made orthogonal by Löwdin's method, and our own script averages over energy, so counts and shares are approximate.", "A shell's centre is the mean energy of the middle 80% of its filled states, over all its element's atoms, and its marks are the means around their 10% and 90% points. Its count includes its share of the bonds, so a formally empty shell has one too.", "Energies are from the Fermi level, and states are counted down to −12 eV, or −17 for Al 3p. A shell may have gaps between its marks, so its centre is a mean and needn't be a level. Weight in a distant band can pull a mark far out, and the centre too.", "Densities of states are of both spins, and are converged to about 5%, except beside narrow peaks and in dips. Those at the Fermi level are averaged over about 0.1 eV, so beside a steep edge they take in its tail.", "The rest of the states lies in shells that aren't named, such as most elements' outer s, or in no orbital, as between the atoms. Most metals' empty p shells aren't projected on, so their neighbours' counts and shares take in part of that weight.", "These states are calculated without spin–orbit coupling, which would split Ir 5d.", "The remaining notes are on the crystal's structure and ground state.", "r²SCAN puts the magnetic metals Cr, Fe and Co too low in energy beside many of their compounds, so one that has been made can seem unstable, most of all where that element is among its competing phases."], "values": {"filled_shells": {"Fe 3d": {"electrons_per_atom": 7.2, "centre_eV": -1.22, "lower_mark_eV": -3.5, "upper_mark_eV": -0.4}, "Ir 5d": {"electrons_per_atom": 8.2, "centre_eV": -3.76, "lower_mark_eV": -6.5, "upper_mark_eV": -1.7}, "Al 3p": {"electrons_per_atom": 2.2, "centre_eV": -4.99, "lower_mark_eV": -8.9, "upper_mark_eV": -1.6}}, "states_at_the_fermi_level_per_eV_per_atom": 0.15, "mean_states_per_eV_per_atom_in_ranges_from_the_fermi_level": {"−1.5 to 0 eV": 0.56, "−0.3 to 0 eV": 0.23, "0 to 0.3 eV": 0.13, "0 to 1.5 eV": 0.34}, "shares_at_the_fermi_level_percent": {"Fe 3d": 36, "Ir 5d": 29, "Al 3p": 20, "the rest": 15}, "states_at_the_fermi_level_per_eV_per_atom_of_its_element": {"Fe 3d": 0.55, "Ir 5d": 0.11, "Al 3p": 0.061}}, "structure": {"cell": {"a": 2.96, "c": 14.834}, "sites": [["Fe", "1a", 0, 0, 0], ["Ir", "2g", 0, 0, 0.195], ["Ir", "2g", 0, 0, 0.3985], ["Al", "1d", 0.5, 0.5, 0.5], ["Al", "2h", 0.5, 0.5, 0.0886], ["Al", "2h", 0.5, 0.5, 0.2944]], "relaxed_in": "r²SCAN", "starting_structure": "a calculated one from the Alexandria database"}, "ground_state": {"method": "r²SCAN", "program": "our DFT code", "energy_above_hull_meV_per_atom": 21, "magnetic_order": "none"}, "notes_on_the_results": {"notes": ["Within 1.5 eV of the Fermi level the density of states, per eV and atom and averaged over about 0.1 eV, is highest (0.93) at the lower end of that range. Within 1.5 eV of the Fermi level it is lowest (0.11) at +0.35 eV."]}, "run_times": {"this_property": ["Our DFT code, r²SCAN single point with density of states (10 atoms, 432 k-points, 2,420-point k-mesh for the density of states): 12 s on 16 vCPUs (AMD EPYC)."]}}